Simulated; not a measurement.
{"formula": "AsI3", "space_group": "R-3", "property": "the band gap in LAK, TASK, mTASK or HLE17, semilocal stand-ins for a hybrid", "method": {"name": "a meta-GGA made for gaps, starting from the crystal as relaxed in r²SCAN+rVV10", "program": "VASP 6.6.1", "settings": {"functional": "HLE17"}, "run_in": "HLE17", "in_general": "Each meta-GGA is self-consistent on the ground state's structure and magnetic order, without spin–orbit coupling. In our tests against measured gaps, mean errors for s–p semiconductors and wide-gap insulators were: TASK +0.1 and −0.5 eV, mTASK +0.4 and +0.5, LAK −0.2 and −2.4, HLE17 −0.3 and −1.7, and r²SCAN −0.6 and −2.5. All were low for oxides with empty d shells, and TASK averaged −0.7 in oxides and fluorides. VASP gives the levels, and our own scripts find the band edges. Any check in GPAW calls Libxc through a wrapper of our own for LAK and HLE17, and makes some of its PAW files afresh.", "caveats": ["HLE17's authors scaled its exchange and correlation empirically, partly to match semiconductors' measured band gaps, and this crystal may have been among those used."]}, "structure": {"cell": {"a": 7.156, "c": 20.419}, "sites": [["As", "6c", 0, 0, 0.1824], ["I", "18f", 0.0055, 0.3251, 0.7495]], "relaxed_in": "r²SCAN+rVV10", "starting_structure": "a measured one from the Crystallography Open Database"}, "values": {"band_gap_in_HLE17_in_eV": 2.37, "excess_of_the_least_direct_gap_over_the_band_gap_in_HLE17_in_eV": 0.05}, "notes_on_the_results": {"notes": ["Band gap in HLE17, by VASP, on the structure that r²SCAN+rVV10 gave: 2.37 eV, indirect, from a point near k = (0.2, −0.13, 0.81) to a point near k = (0, 0, 0.67). At their nearest, the two edges' k-points lie 0.18 Å⁻¹ apart. The least direct gap is 2.42 eV, at a point near k = (0.03, 0, 0.83). Here k is in the reciprocal axes of the conventional cell.", "Band gap in r²SCAN+rVV10 itself, by our DFT code in the ground state: 2.33 eV, indirect, from a point near k = (0.19, −0.11, 0.67) to a point near k = (0.24, −0.1, 0.24)."]}, "run_times": {"this_calculation": ["VASP, HLE17 ground state and band-edge search (8 atoms, 50 k-points): 2.6 min on 16 vCPUs (AMD EPYC)."]}}